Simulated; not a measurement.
{"formula": "NaFeMo2O8", "space_group": "C2/c", "property": "magnetic ground state among collinear orders", "method": {"name": "r²SCAN+U (U = 2.5 eV on Fe and 2.7 eV on Mo)", "program": "dft", "known_error": "On oxides and halides with a U in our tests, it told rightly whether a magnet has a net moment or is an antiferromagnet in 158 of 184, missed measured ordered moments by 0.3 μB on average, and gave an order to 10 of 11 that really have none. Its competing phases and elements may have used one too. Put on one zero, their energies agreed within 0.13 meV per atom in nine of ten, but about one magnetic run in fifty ended in another state."}, "notes": ["The moments are spins alone, and a site's is that within a sphere whose radius is about 0.4 of its atom's shortest bond.", "A label such as O1 counts that element's sites, in the structure's order.", "In our tests on oxides, the gap in r²SCAN with a U missed measured ones by 0.5 eV on average, and was about as often too wide as too narrow."], "caution": "Some of these results are doubtful; see the notes after them.", "structure": {"cell": {"a": 9.894, "b": 5.265, "c": 13.617, "beta": 91.03}, "sites": [["Na", "4e", 0, 0.0755, 0.25], ["Fe", "4a", 0, 0, 0], ["Mo", "8f", 0.1778, 0.4644, 0.6194], ["O", "8f", 0.0792, 0.1773, 0.6182], ["O", "8f", 0.103, 0.317, 0.0369], ["O", "8f", 0.1512, 0.1002, 0.4148], ["O", "8f", 0.1723, 0.3976, 0.2339]], "relaxed_in": "r²SCAN+U (U = 2.5 eV on Fe and 2.7 eV on Mo)", "starting_structure": "a calculated one from the Materials Project"}, "values": {"magnetic_order": "antiferromagnetic", "kind_of_order_is_decided_in_this_method": true, "net_moment_μB_per_formula_unit": 0.0, "site_moments_μB": {"Fe": [4.02, -4.02], "O1": [0.07, -0.07], "O2": [0.06, -0.06], "O3": [0.07, -0.07]}, "list_of_orders": [{"order": "the ground state's order (spins opposed in all of the Fe–Fe pairs at 5.26 Å, half at 5.60 Å and half at 6.81 Å)", "energy_meV_per_magnetic_atom": -3.8}, {"order": "spins opposed in none of the Fe–Fe pairs at 5.26 Å, all at 5.60 Å and none at 6.81 Å", "energy_meV_per_magnetic_atom": -3.2}, {"order": "spins opposed in none of the Fe–Fe pairs at 5.26 Å, all at 5.60 Å and half at 6.81 Å", "energy_meV_per_magnetic_atom": -3.2}, {"order": "spins opposed in none of the Fe–Fe pairs at 5.26 Å, all at 5.60 Å and all at 6.81 Å", "energy_meV_per_magnetic_atom": -3.1}, {"order": "parallel spins", "energy_meV_per_magnetic_atom": 0}]}, "ground_state": {"method": "r²SCAN+U", "program": "dft", "energy_above_hull_meV_per_atom": 2}, "notes_on_the_results": {"notes": ["By their coarse meshes of k-points, the list's energies can be several meV off.", "Spins are opposed in all of the Fe–Fe pairs at 5.26 Å and in half at 5.60 Å.", "This is the lowest state found from 11 collinear starts. The list's distances and energies, per Fe, are from rougher runs with fewer k-points, on the structure relaxed from parallel spins. With the full k-points, and relaxed only where that promised a gain, this state lies 3.7 meV per Fe below parallel spins. Relaxing this order promised next to no gain, so its structure is the one to which the parallel start relaxed. The list leaves out further states, from −3.0 up."]}}